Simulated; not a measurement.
{"formula": "La3Mg3PdIn2", "space_group": "P-62m", "property": "electric field gradients and quadrupole couplings", "method": {"name": "r²SCAN", "program": "our DFT code", "known_error": "In our tests on 74 crystals, 83 quadrupole couplings of various elements lay typically 10% from the measured ones, and within 25% four times in five, though small ones can be far off."}, "notes": ["The gradients are for atoms at rest. Vzz is the tensor's principal value of largest size. A coupling is the size of eQVzz/h, for the isotope's tabulated quadrupole moment Q (Stone, IAEA, INDC(NDS)-0833, 2021).", "Spin–orbit coupling is left out, which can move the gradients at and beside In. In our tests it moved some heavy elements' by next to nothing, and Bi's in Bi₂Se₃ by over half.", "The gradient at Pd is what is left of large parts that cancel. In our repeats of gradients over 0.3 × 10²¹ V/m² that passed our other checks, our DFT code's and VASP's sizes differed by over a quarter at 3 of 36 sites of Pd and 12 of 55 of Pt."], "caution": "Some of these results are doubtful; see the notes after them.", "values": {"sites": {"La": {"Vzz_1e21_V_per_m2": 9.06, "asymmetry": 0.14, "isotope": "139La", "quadrupole_coupling_size_MHz": 45.2, "highest_NQR_line_MHz": 9.66}, "Mg": {"Vzz_1e21_V_per_m2": 0.28, "asymmetry": 0.24, "isotope": "25Mg", "quadrupole_coupling_size_MHz": 1.37, "highest_NQR_line_MHz": 0.406}, "Pd": {"Vzz_1e21_V_per_m2": -7.6, "asymmetry": 0.0, "isotope": "105Pd", "quadrupole_coupling_size_MHz": 121, "highest_NQR_line_MHz": 36.4}, "In": {"Vzz_1e21_V_per_m2": -9.54, "asymmetry": 0.0, "Vzz_axis": "along c", "isotope": "115In", "quadrupole_coupling_size_MHz": 178, "highest_NQR_line_MHz": 29.7}}}, "structure": {"cell": {"a": 7.7, "c": 4.784}, "sites": [["La", "3f", 0.3992, 0, 0], ["Mg", "3g", 0.7715, 0, 0.5], ["Pd", "1a", 0, 0, 0], ["In", "2d", "1/3", "2/3", 0.5]], "relaxed_in": "r²SCAN", "starting_structure": "a calculated one from the Open Quantum Materials Database"}, "ground_state": {"method": "r²SCAN", "program": "our DFT code", "energy_above_hull_meV_per_atom": 30, "magnetic_order": "none"}, "notes_on_the_results": {"notes": ["By Löwdin's projections, In's p orbital along the axis of Vzz holds 0.93 electrons, and the two across it 0.98 each on average. These counts move charge from anions to cations, so they compare only between sites with like neighbours, and to about 0.03 electron. In our tests an imbalance of under 0.2 electron followed the gradient poorly.", "At La, Mg and Pd, a coarser mesh of k-points may change the gradient by up to a quarter, or by 0.04 × 10²¹ V/m² where it is small."]}, "run_times": {"this_property": ["Our DFT code, r²SCAN single point with electric field gradients (9 atoms, 2,057 k-points): 24 s on 16 vCPUs (AMD EPYC).", "Our DFT code, r²SCAN single point with electric field gradients (9 atoms, 1,053 k-points): 50 s on 4 vCPUs (AMD EPYC).", "Our DFT code, r²SCAN single point (9 atoms, 539 k-points): 38 s on 4 vCPUs (AMD EPYC).", "Together these used 12 vCPU-minutes."]}}